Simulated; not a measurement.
{"formula": "K4Y3ScS8", "space_group": "R-3m", "property": "Bader charges", "method": {"name": "r²SCAN+rVV10, with Bader's analysis of the density", "program": "our DFT code", "known_error": "In our tests on over 100 crystals, our DFT code's and VASP's mean charges of an element differed by 0.01 e in the median, and by about 0.3 e at most, in perchlorates, where our DFT code's match a calculation with all the electrons."}, "notes": ["A Bader charge is not an oxidation state: in a salt it's usually smaller, and in an alloy it also counts how the atoms share the space.", "Our own script averages the atoms' charges, and gives any maximum of the density on a bond between two like atoms of a non-metal or metalloid to those atoms.", "The remaining notes are on the crystal's structure and ground state.", "The gap in r²SCAN+rVV10 is typically 20 to 30% too narrow, by our tests."], "values": {"mean_charges_e": {"K": 0.8, "Y": 2.03, "Sc": 1.91, "S": -1.4}, "mean_basin_volumes_Å3": {"K": 20.5, "Y": 14.4, "Sc": 10.6, "S": 32.7}}, "structure": {"cell": {"a": 7.947, "c": 21.774}, "sites": [["K", "3a", 0, 0, 0], ["K", "9e", 0.5, 0, 0], ["Y", "9d", 0.5, 0, 0.5], ["Sc", "3b", 0, 0, 0.5], ["S", "6c", 0, 0, 0.2353], ["S", "18h", 0.1612, 0.8388, 0.5668]], "relaxed_in": "r²SCAN+rVV10", "starting_structure": "a calculated one from the Alexandria database"}, "ground_state": {"method": "r²SCAN+rVV10", "program": "our DFT code", "energy_above_hull_meV_per_atom": 9, "magnetic_order": "none"}, "run_times": {"this_property": ["Our DFT code, r²SCAN+rVV10 single point with Bader charges (16 atoms, 100 k-points): 37 s on 4 vCPUs (Intel Xeon)."]}}